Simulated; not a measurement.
{"formula": "CaPtCd2", "space_group": "Pnma", "property": "plasma frequency and Fermi velocity", "method": {"name": "r²SCAN", "program": "The DFT code and BoltzTraP2 26.3.1", "known_error": "In our tests on 28 metals, its plasma frequencies missed the measured ones by 13% in the median and were mostly too high, most of all in the magnets Fe and FeSn, at 1.7 and 2.6 times the measured."}, "notes": ["BoltzTraP2 interpolated the bands from 1800 irreducible k-points. The sums over the Fermi surface are at 300 K, without spin–orbit coupling. The plasma frequency is Drude's, unscreened. All electrons are taken to have one mean free path λ, which isn't calculated. Correlations that make electrons heavier are left out."], "structure": {"cell": {"a": 7.96, "b": 8.172, "c": 5.507}, "sites": [["Ca", "4c", 0.0335, 0.25, 0.0979], ["Pt", "4c", 0.3773, 0.25, 0.891], ["Cd", "8d", 0.1715, 0.0553, 0.5997]], "relaxed_in": "r²SCAN", "starting_structure": "a calculated one from the Materials Cloud three-dimensional crystals database, as copied in the data set Massive Atomic Diversity"}, "values": {"plasma_frequency_eV": 3.88, "rms_fermi_velocity_1e5_m_per_s": 5.26, "resistivity_times_mean_free_path_1e-16_ohm_m2": 18.4, "lowest_plasma_frequency_eV": 3.57, "highest_plasma_frequency_eV": 4.39, "resistivity_times_mean_free_path_along_best_axis_1e-16_ohm_m2": 15.0, "resistivity_times_mean_free_path_along_worst_axis_1e-16_ohm_m2": 20.8}, "ground_state": {"method": "r²SCAN", "program": "dft", "energy_above_hull_meV_per_atom": 7, "magnetic_order": "none"}, "notes_on_the_results": {"notes": ["The plasma frequency is 4.39 eV along b, 3.64 along c and 3.57 along a, with a root mean square of 3.88. On their own k-mesh, these sums have 0.47 states per eV and atom at the Fermi level.", "The resistivity times λ is 15.0 × 10⁻¹⁶ Ω m² along b, 20.6 along a and 20.8 along c, with a harmonic mean of 18.4.", "The remaining notes are on the crystal's structure and ground state.", "The crystal lies 7 meV per atom above another structure of this formula, one built by analogy with a form of BaPtCd₂, in space group Cmcm."]}, "run_times": {"this_property": ["r²SCAN single point with band energies, 7 runs (16 atoms, 128 k-points): from 34 s (bands at 48 k-points) to 8.0 min (bands at 320 k-points) on 4 vCPUs, summing to 17 min.", "r²SCAN single point with band energies, 2 runs (16 atoms, 128 k-points): 53 s (bands at 702 k-points) and 82 s (bands at 900 k-points) on 16 vCPUs.", "r²SCAN single point with band energies (16 atoms, 128 k-points, bands at 900 k-points): 5 s on one H100 GPU.", "BoltzTraP2, band interpolation and Boltzmann transport, 5 runs (16 atoms): from 3 s (6 bands, 48 irreducible k-points) to 17 s (7 bands, 1,800 irreducible k-points) on 4 vCPUs (Intel Xeon), summing to 37 s.", "Together these used 1.8 vCPU-hours and 5 s of an H100."]}}